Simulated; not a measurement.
{"title": "the first reaction of F₂ near the Sn–Si back bond of (*Si)₂(*SiH)SnH, on Si(100)-(2×1), with one H on each dimer atom", "sort": "an etchant's first reaction at a bond", "process": "chemical etching, by neutral molecules or atoms in a vacuum, with no ions, light or solvent", "equation": "the surface + F₂(g) → F (on a further Si50) + F (on the site's own Sn49 and its neighbour Si52), with the surface's Sn49–Si52 parted", "notation": "A star marks an atom that is bound to the rest of the solid, a dot a dangling bond, and (g) one molecule or atom in the gas.", "surface": "Si(100)-(2×1), with one H on each dimer atom. Sn took the place of the reacting Si atom.", "molecules": ["F₂, fluorine"], "method": {"slab": "The slab was cut from the bulk crystal, with 7 atomic layers and an H-capped back. The lowest 2 layers and their H are held. For this record DFT relaxed all but the 32 held atoms of the slab's 80 (SnSi₅₅H₂₄), in a periodic cell of 10.87 by 10.87 Å at 90° (1.18 nm²) that is 25 Å high. The cell's sides and the held atoms' places were set beforehand, with our DFT code, another plane-wave PAW code.", "dft": "Plane-wave PAW DFT in VASP 6.6.1, with a cutoff of 500 eV, a 2×2 mesh of k-points shifted from Γ by 0.5 and 0.5 of a step, Gaussian smearing of 0.01 eV and a dipole correction. Each gas is one molecule in a box, at the same cutoff. The PAW datasets are VASP's F_GW_new, H_GW, Si and Sn_d, whose projectors are applied in real space on slabs. Structures were converged on r²SCAN+rVV10's own forces, to 0.03 eV/Å unless a doubt says otherwise, by our optimiser, in which a learned potential only chooses the next point. Each energy is then a single point from a fresh start, with its total moment held at a whole number. Where a closed shell on a slab had orbitals that polarise easily, or a narrow gap, a start with opposed moments was tried too, and a triplet if that won, if the gap was narrow or, in r²SCAN+rVV10, if one atom had filled and empty levels close together. A molecule with a small gap was tried at other total moments. Other methods began from r²SCAN+rVV10's moments, and on a slab kept an open shell's total. The lowest state is given, and that search can miss a lower one. The values in HSE06-D3(BJ), rev-vdW-DF2 and RPBE are such single points on r²SCAN+rVV10's structures, and not those methods' own minima or saddles. RPBE has no dispersion term, so can put a state that dispersion binds, as it does a large adsorbed molecule, far too high. Short launches in RPBE start each run, seed its spins, and print the charges of r²SCAN+rVV10's orbitals, which they then hold still. Their energies and forces, of which VASP can warn, aren't used. HSE06's exact exchange is on VASP's coarser grid (PRECFOCK = Fast), which by an estimate puts about 1% of such cases off by 0.02 to 0.05 eV, or over 10% of a small value.", "search": "Paths were searched with the potential PET-MAD (PET-MAD-S 1.6, learned from r²SCAN without spin), with D3(BJ) added. From 5 choices of reacting atoms it relaxed 80 poses with the bonds half made, tried to climb from 16 of them to saddles, and drove the bonds from 10 other starts, and found 10 paths, repeats included. The choices were of these sorts: end on; side on. One of the lowest paths was then tried in DFT. A lower path, or another reaction altogether, may exist. Any barrier between the gas and the path's start wasn't searched for in DFT. Beside those counts, a second search from 40 new starts, with another learned potential, offered DFT no further path. Paths that begin after some other reaction were refused.", "zero_point_terms": "They are harmonic, from the vibrations of 8 atoms at and around the reacting bonds, with all the others held. DFT's are from central differences of 0.03 Å, which soften the turning of an X–H, so that a free H₂'s or HF's reads up to about 200i cm⁻¹. "}, "known_errors": ["Where 17 saddles from the same search were set against experiments, mostly for small molecules on silicon and metals, r²SCAN+rVV10's energy from the gas was off by 0.38 eV on average (70% of their mean size), and too low in 16. Against seven measured activation energies of eliminations from silanes, halodisilanes and germanes in the gas, r²SCAN+rVV10 with zero-point terms was off by 0.18 eV on average (8%), and missed our mark on the changes between like reactions (0.28 eV off, or about 100% of their mean size). On those molecules ωB97M-V (7%) and CCSD(T) (5%) met our marks. The highest step of one atom's removal didn't predict the measured activation energies of eight whole etches of Si and SiO₂, and missed our mark. Three of those, all by halogens or their atoms, had a stage for which no path to a stable product was found, and the other five were off by 0.8 eV on average (about 80%). These checks, and any counts of repeated searches, are from calculations in our DFT code, another code. The quickest 26 of 28 steps that were searched afresh in both codes had the same sort of outcome, though in one a search found only a part of the path. Their r²SCAN+rVV10 barriers and other energies differed by a mean 0.018 eV (under 2%), and by at most 0.05 eV but for two reaction energies (0.13 and 0.28 eV), whose searches probably found different products. The other 2 weren't compared.", "In a random 44 steps with a whole barrier, a harder search from another seed moved that by a mean 0.04 eV (3%), and lowered no highest saddle by over 0.05 eV, but in two it found only a barrier 0.3 or 0.5 eV (5 or 48%) higher. Of eight with a partial or stray path, it lowered one by 1.05 eV (75% of those barriers' mean). Of 11 with no barrier, it gave a saddle in one. ", "Energies are electronic ones, extrapolated to no smearing, with no zero-point, thermal or entropy terms and no spin–orbit coupling. They hold for this slab and coverage, and the slab's size wasn't varied for this case.", "Only this bond was searched, so the etchant may react more easily at another. "], "doubts": ["This is the flat monohydride, whereas a wafer that was last cleaned in HF is rougher and richer in H."], "reacting_bonds": {"mechanism_searched": "A search for the cleavage of just this bond found no path from the whole etchant and surface. So this one asked only for one F–F bond's parting beside it, and the equation tells what followed.", "how_the_search_began": "end on", "bonds_to_break": ["F81–F82"], "pairs_that_the_search_drew_together": ["Sn49–F81"]}, "outcome": "No barrier was found along this path. DFT followed it downhill to the reacted state. It starts 0.15 eV below the reactants apart, with the gas's nearest atom 2.7 Å from one of the surface's.", "values": [{"quantity": "barrier from the path's start to its end", "definition": "No saddle was found, in r²SCAN+rVV10. The other methods didn't test that.", "eV": {"r²SCAN+rVV10": 0.0}}, {"quantity": "reaction energy", "definition": "The energy of the path's end less that of the reactants apart. It's negative where the step releases energy. The product is the minimum in which this path ends, and may not be the lowest.", "eV": {"r²SCAN+rVV10": -6.13, "HSE06-D3(BJ)": -5.85, "rev-vdW-DF2": -5.89, "RPBE": -5.31}, "agreement": "The slab's 3 methods with dispersion agree on the sign, and span 0.28 eV, or 5% of r²SCAN+rVV10's value. RPBE, without dispersion, has the same sign as r²SCAN+rVV10.", "zero_point_term_to_add_eV": {"r²SCAN+rVV10": 0.06}}], "states": {"about": "All of these are r²SCAN+rVV10's, unless a key names another method. An atom's number is its place in the cell, and a bonded neighbour is any atom within about 1.3 times the sum of the covalent radii, which at a saddle can be a mere contact. Energies count from the surface before the step, with any arriving gas far away. Stiff vibrations are the harmonic ones above 1300 cm⁻¹, of the atoms around the reacting bonds alone. A slab's gap and edges are those of the whole thin slab at its k-points, surface states and underside included, so they aren't the material's own. Those points omit Γ, so they can overstate even the slab's gap, and serve only to compare states. Where a molecule has no bound empty level, its LUMO is a state of its box. The dipole is the whole cell's, and is positive where its positive end is on top. Bader's charges are left out where their basins were doubtful, and on a slab with covalent bonds between like atoms, where their signs can mislead. Hirshfeld's are on another scale, and are usually several times smaller. ", "in_order": [{"state": "the surface before the step", "is": "a minimum", "stiff_vibrations_per_cm": [1865, 2159], "bonded_neighbours_Å": {"Sn49": "H73 1.72, Si48 2.57, Si41 2.57, Si52 2.63"}, "hirshfeld_charges_e": {"Sn49": 0.17}, "gap_eV": {"r²SCAN+rVV10": 1.66, "HSE06-D3(BJ)": 2.08}, "band_edges_from_the_vacuum_eV": {"r²SCAN+rVV10": {"highest_filled": -5.16, "lowest_empty": -3.5}, "HSE06-D3(BJ)": {"highest_filled": -5.39, "lowest_empty": -3.31}}, "dipole_e_Å": 0.05}, {"state": "the arriving gas", "is": "a molecule of F₂", "lengths_Å": {"F81–F82": 1.4}, "bonded_neighbours_Å": {"F81": "F82 1.40", "F82": "F81 1.40"}, "hirshfeld_charges_e": {"F81": 0.0, "F82": 0.0}, "homo_lumo_gap_eV": {"r²SCAN+rVV10": 4.66, "HSE06-D3(BJ)": 7.13}}, {"state": "the path's start", "is": "no minimum, but the point from which DFT's free relaxation began, as the potential's search placed it", "energy_eV": -0.15, "lengths_Å": {"F81–F82": 1.46, "Sn49–F81": 3.54}}, {"state": "the path's end", "is": "a minimum", "energy_eV": -6.13, "lengths_Å": {"F81–F82": 2.73, "Sn49–F81": 2.29}, "stiff_vibrations_per_cm": [1897, 2188], "bonded_neighbours_Å": {"Sn49": "H73 1.71, F81 2.29, Si41 2.55, Si48 2.55", "F81": "Si52 1.69, Sn49 2.29", "F82": "Si50 1.73"}, "hirshfeld_charges_e": {"Sn49": 0.37, "F81": -0.13, "F82": -0.23}, "gap_eV": {"r²SCAN+rVV10": 1.02, "HSE06-D3(BJ)": 1.46}, "dipole_e_Å": -0.08, "other_bonds_since_the_reactants": "Si50–F82 and Si52–F81 formed, and Sn49–Si52 parted"}]}, "structures": {"about": "Positions in Å of the reacting groups and the atoms that hold them, with the vacuum along +z. The minima and saddles are r²SCAN+rVV10's. The slab is periodic in its plane, so two bonded atoms may be printed a cell apart.", "the path's start": "Si41 4.20 6.79 13.73; Si48 1.36 3.96 13.73; Sn49 3.23 4.93 15.23; Si50 5.99 7.68 14.96; Si52 5.07 3.08 15.02; H73 2.74 5.36 16.81; F81 4.92 5.29 18.32; F82 6.11 5.36 19.16", "the path's end": "Si41 4.24 6.95 13.71; Si48 1.29 3.90 13.68; Sn49 2.75 5.43 15.11; Si50 5.87 7.45 15.34; Si52 5.33 2.80 14.97; H73 2.27 5.72 16.73; F81 4.19 3.76 15.77; F82 5.20 6.22 16.36"}, "run_times": ["r²SCAN+rVV10 relaxation in VASP, with the learned potential PET-MAD choosing the steps (80 atoms): 569 s on 16 vCPUs (AMD EPYC).", "r²SCAN+rVV10 single point in VASP, after a rough start in RPBE, 6 runs (80 to 82 atoms): 153 to 3,525 s each on 32 vCPUs (AMD EPYC).", "search for the step's paths with the learned potential PET-MAD and D3(BJ), 2 runs (82 atoms): 632 to 2,425 s each on 16 vCPUs (AMD EPYC, Intel Xeon).", "starts for a second search with the learned potential PET-MAD and D3(BJ), 2 runs (82 atoms): 180 to 342 s each on 8 vCPUs (AMD EPYC).", "searches for saddles and their ends with a learned potential, and not DFT, 2 runs (82 atoms): 97 to 147 s each on one shared H100.", "search for the lowest product with the learned potential PET-MAD and D3(BJ) (82 atoms): 237 s on 16 vCPUs (AMD EPYC).", "r²SCAN+rVV10 relaxation in VASP, with the learned potential PET-MAD choosing the steps, 3 runs (80 to 82 atoms): 348 to 722 s each on 32 vCPUs (AMD EPYC, Intel Xeon).", "r²SCAN+rVV10 relaxation of a molecule in VASP, with the learned potential PET-MAD choosing the steps (2 atoms): 123 s on 8 vCPUs (AMD EPYC).", "r²SCAN+rVV10 single point of a molecule in VASP, after a rough start in RPBE (2 atoms): 95 s on 8 vCPUs (AMD EPYC).", "rev-vdW-DF2 single point of a molecule in VASP, after a rough start in RPBE (2 atoms): 82 s on 8 vCPUs (AMD EPYC).", "RPBE single point of a molecule in VASP, after a rough start in RPBE (2 atoms): 48 s on 8 vCPUs (AMD EPYC).", "HSE06-D3(BJ) single point of a molecule in VASP, after a rough start in RPBE (2 atoms): 30 s on 8 vCPUs (AMD EPYC).", "rev-vdW-DF2 single point in VASP, after a rough start in RPBE, 3 runs (80 to 82 atoms): 264 to 363 s each on 16 vCPUs (AMD EPYC, Intel Xeon).", "RPBE single point in VASP, after a rough start in RPBE, 3 runs (80 to 82 atoms): 117 to 227 s each on 16 vCPUs (AMD EPYC, Intel Xeon).", "HSE06-D3(BJ) single point in VASP, after a rough start in RPBE, 3 runs (80 to 82 atoms): 453 to 1,158 s each on 32 vCPUs (AMD EPYC).", "r²SCAN+rVV10 force constants by finite differences in VASP, 4 runs (80 to 82 atoms): 2,034 to 4,364 s each on 32 vCPUs (AMD EPYC, Intel Xeon).", "r²SCAN+rVV10 force constants by finite differences in VASP (2 atoms): 323 s on 8 vCPUs (AMD EPYC).", "r²SCAN+rVV10 search for saddles and their ends in VASP, with the learned potential PET-MAD choosing the steps (82 atoms): 2,846 s on 32 vCPUs (AMD EPYC).", "search for open lines to the bond with the learned potential PET-MAD and D3(BJ) (82 atoms): 672 s on 16 vCPUs (AMD EPYC).", "r²SCAN+rVV10 search for a direct attack in VASP, with the learned potential PET-MAD choosing the steps (82 atoms): 3,558 s on 32 vCPUs (AMD EPYC).", "search for an intact product with the learned potential PET-MAD and D3(BJ) (82 atoms): 543 s on 16 vCPUs (AMD EPYC)."]}